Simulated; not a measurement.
{"what": "The passage of one Ca atom through monolayer 1H-MoS₂ with Nb in place of one Mo.", "series": ["Metals through monolayer 1H-MoS₂ with Nb in place of one Mo (the metal changes)", "Ca through openings in monolayer 1H-MoS₂ (the opening changes)"], "method": "Plane-wave PAW DFT in our DFT code, with a smooth cutoff about 450 eV, Gaussian smearing of 0.01 eV, a dipole correction and a search for lower electronic states at each minimum and top. Structures, and every value that names no other method, are from r²SCAN+rVV10 on Γ alone, at its own lattice constant. The values of HSE06+rVV10, rev-vdW-DF2, RPBE are single points at those structures, and not their own minima or saddles. HSE06's rVV10 has our DFT code's own fitted damping. RPBE has no dispersion. Each value under energies includes the change that r²SCAN+rVV10 gave on a Γ-centred 3×3 k-mesh. The periodic cell is neutral, with one guest, and the sheet free-standing, with no substrate, metal film or field. Energies are static, with no zero-point or thermal terms, and with collinear spin and no spin–orbit coupling.", "search": "The learned potential PET-MAD-S 1.6 proposed the structures: it dropped the atom on up to ten spots of each face (or of one, where they're alike) and put it at 16 random places in the sheet, all within 2.4 Å of the defect's middle, and relaxed 11 ways through, of which 3 had their minima relaxed in DFT. The minima and tops given here were then relaxed in r²SCAN+rVV10, with every atom free and the cell fixed, the tops by a climbing elastic band. The atom was also dropped into the widest channel in r²SCAN+rVV10 itself. The path is the lowest over all those hops, which may be joined through copies by symmetry. Hops that looked far lower than the highest weren't climbed. No path was tried on which the atom stays behind in place of one of the sheet's, so a lower route may exist. The landings and the path were chosen on the coarser k-mesh. In choosing the deepest minimum, one more within 0.15 eV of the lowest was also compared on the finer one.", "lab_check": "The barriers are unchecked, as we found no measured one for a metal's passage through a known opening. Against related measurements, mostly on supported sheets or bulk crystals, r²SCAN+rVV10 missed two of our marks. Taking a top under the free atom's energy plus 0.3 eV as passable, it gave 4 of 5 reported outcomes (3 of them inferred with DFT's help), but not the only one that was blocked, Au at bilayer silica. For K on graphene it gave a binding 46% (0.46 eV) stronger, and a height just over 7% lower, than those on graphite, against marks of 25% and 7%. It met our marks on 6 bond lengths in graphene's holes (1.2% off on average; 4 are EXAFS fits of N-doped carbon powders) and on adatoms' sites and magnetism (5 of 6 right, but not Co's site).", "known_errors": "The search can miss a lower path or minimum. A second one, with other random starts and twice the effort, moved 5 of 58 random cases' barriers by over 0.1 eV: one down by 0.4 eV (53%), and four up by 8 to 14%. Another learned potential led DFT to a barrier over 0.1 eV lower in 2 of 27 (by 4 to 5%), and to such a deeper minimum in 1 of 28 (by 7% of its binding). Cells about twice as large moved 10 barriers by 0.05 eV on average (1.5% of their mean, but 45% of the smallest), and their binding energies by up to 7%, though the cases that depend most on the k-mesh weren't among them. In 4 cases VASP, on the same structures, differed by up to 0.02 eV in the barrier (at most 8%) and up to 0.13 eV in the binding energy (29% of that one).", "definitions": "A minimum counts if the guest has pulled none of the sheet's atoms from its place and lies within 3.2 Å of the defect's axis, or else only where no other was found. A landing is the lowest such one that an atom dropped from that side relaxed into, which can lie within the sheet, or at which the proposed paths stopped at over 2.1 Å from the middle on that side, if the way from there has the same top. A barrier is the path's top over that landing, so it leaves out the energy to get away again afterwards. The binding energy is the free atom's and the empty sheet's, less that of the deepest minimum that counts, which needn't lie on the path. A height is over the sheet's middle plane, as that lies about the atom. The solid metal is fcc Ca.", "empty_sheet": {"cell": "Mo26S54Nb1", "unstrained_lattice_constant_A": 3.172, "faces_are_alike": true, "widest_straight_channel_radius_to_the_nuclei_A": 1.82, "cell_moment_muB": {"r²SCAN+rVV10": 1.0, "HSE06+rVV10": 1.0, "rev-vdW-DF2": 1.0, "RPBE": 1.0}, "highest_filled_and_lowest_empty_level_from_the_upper_vacuum_eV": {"r²SCAN+rVV10": [-6.12, -5.98], "HSE06+rVV10": [-6.37, -6.03]}, "about": "This is the lowest form that was found from starts near the plain cut. One whose atoms have hopped to other sites could be lower.", "largest_move_as_the_opening_relaxed_A": 0.05}, "free_atom_moment_muB": {"r²SCAN+rVV10": 0.0, "HSE06+rVV10": 0.0, "rev-vdW-DF2": 0.0, "RPBE": 0.0}, "energies": {"barrier_from_above_eV": {"r²SCAN+rVV10": 7.91, "HSE06+rVV10": 7.61, "rev-vdW-DF2": 7.64, "RPBE": 7.97}, "binding_energy_eV": {"r²SCAN+rVV10": 3.62, "HSE06+rVV10": 3.51, "rev-vdW-DF2": 3.1, "RPBE": 2.52}, "top_over_the_free_atom_eV": {"r²SCAN+rVV10": 4.29, "HSE06+rVV10": 4.11, "rev-vdW-DF2": 4.53, "RPBE": 5.45}, "deepest_minimum_over_the_solid_metal_eV": {"r²SCAN+rVV10": -1.38}, "top_over_the_solid_metal_eV": {"r²SCAN+rVV10": 6.53}, "deepest_minimum_over_an_adatom_on_the_perfect_sheet_eV": {"r²SCAN+rVV10": -1.85, "HSE06+rVV10": -1.96, "rev-vdW-DF2": -1.75, "RPBE": -1.77}, "top_over_an_adatom_on_the_perfect_sheet_eV": {"r²SCAN+rVV10": 6.05, "HSE06+rVV10": 5.65, "rev-vdW-DF2": 5.89, "RPBE": 6.2}}, "agreement": {"barrier_from_above": "The 4 functionals span 0.36 eV (5% of r²SCAN+rVV10's value), and agree on the sign.", "binding_energy": "The 4 functionals span 1.10 eV (30% of r²SCAN+rVV10's value), and agree on the sign.", "top_over_the_free_atom": "The 4 functionals span 1.34 eV (31% of r²SCAN+rVV10's value), and agree on the sign."}, "rates": {"about": "log₁₀ of the passages a second of an atom at the upper landing, by Arrhenius's law with an assumed, and not calculated, attempt frequency of 10¹³ per second. It leaves out getting away on the far side, and the atom's leaving by easier ways.", "at_100_C": {"r²SCAN+rVV10": -93.8, "HSE06+rVV10": -89.8, "rev-vdW-DF2": -90.2, "RPBE": -94.6, "spread_in_decades": 4.9}, "at_400_C": {"r²SCAN+rVV10": -46.2, "HSE06+rVV10": -44.0, "rev-vdW-DF2": -44.2, "RPBE": -46.7, "spread_in_decades": 2.7}}, "landing_from_above": {"height_A": 3.36, "nearest_neighbours_A": {"S": [2.62, 2.62, 2.62], "Nb": [3.37]}, "guest_hirshfeld_moment_muB": 0.0, "guest_bader_charge_e": 1.54, "largest_move_of_a_sheet_atom_A": 0.04, "cell_moment_muB": {"r²SCAN+rVV10": 1.0, "HSE06+rVV10": 1.0, "rev-vdW-DF2": 1.0, "RPBE": 0.82}, "about_the_moments": "On the finer k-mesh r²SCAN+rVV10 gives the cell 0.56 μB, so these moments, and the splitting of any levels, come partly from the coarser one.", "highest_filled_and_lowest_empty_level_from_the_upper_vacuum_eV": {"r²SCAN+rVV10": [-3.27, -3.13], "HSE06+rVV10": [-3.35, -3.07]}}, "top_of_the_path": {"height_A": 0.0, "nearest_neighbours_A": {"Mo": [2.31, 2.81, 3.21, 3.48], "S": [2.45, 2.45, 2.85, 2.85, 2.98, 2.98], "Nb": [2.94]}, "guest_hirshfeld_moment_muB": 0.05, "guest_bader_charge_e": 1.2, "sheet_bonds_opened": ["Mo–Nb from 3.20 to 4.95 Å", "Mo–S from 2.40 to 4.37 Å", "Mo–S from 2.40 to 4.37 Å"], "sheet_bonds_made": ["Mo–S from 3.96 to 2.46 Å", "Mo–S from 3.96 to 2.46 Å"], "largest_move_of_a_sheet_atom_A": 1.64, "cell_moment_muB": {"r²SCAN+rVV10": 1.0, "HSE06+rVV10": 1.0, "rev-vdW-DF2": 1.0, "RPBE": 1.0}, "highest_filled_and_lowest_empty_level_from_the_upper_vacuum_eV": {"r²SCAN+rVV10": [-5.73, -5.19], "HSE06+rVV10": [-6.03, -5.06]}, "energy_of_bending_the_sheet_alone_eV": 7.4}, "path": {"about": "From above to below, in r²SCAN+rVV10, without the finer mesh. Energies count from the landing from above, and the images' include the smearing's entropy.", "steps": [{"minimum_eV": 0.0, "height_A": 3.36, "nearest_neighbours_A": {"S": [2.62, 2.62, 2.62], "Nb": [3.37]}}, {"hop": "not climbed, as it looked far lower than the highest"}, {"minimum_eV": 0.11, "height_A": 3.27, "nearest_neighbours_A": {"S": [2.56, 2.56, 2.6]}}, {"hop": "climbed", "top_eV": 7.97, "images_height_A": [3.27, 3.27, 1.69, 0.0, -1.38, -2.57, -3.35, -3.27, -3.36], "images_eV": [0.11, 0.5, 6.05, 7.97, 6.72, 3.09, 0.16, 0.11, 0.0], "images_cell_moment_muB": [1.0, 1.0, 1.0, 1.0, 1.0, 1.0, 1.0, 1.0, 1.0]}, {"minimum_eV": 0.0, "height_A": -3.36, "nearest_neighbours_A": {"S": [2.62, 2.62, 2.62], "Nb": [3.37]}}], "crosses_this_far_from_the_axis_A": 2.7, "higher_paths_tops_eV": [8.24, 8.68]}, "structures": {"about": "Cartesian positions in Å, from r²SCAN+rVV10, of the guest and of 24 of the sheet's atoms about its way.", "cell": [[14.276, 8.242, 0.0], [-14.276, 8.242, 0.0], [0.0, 0.0, 17.0]], "empty": ["Mo 3.20 -0.01 0.00", "S -3.17 1.83 1.55", "S -3.17 1.83 -1.55", "Nb 0.00 0.00 0.00", "S 1.63 -0.94 1.56", "S 1.63 -0.94 -1.56", "Mo -1.59 2.78 0.00", "S 0.00 1.88 1.56", "S 0.00 1.88 -1.56", "Mo 1.59 2.78 0.00", "Mo 0.00 -5.49 0.00", "Mo -1.61 -2.77 0.00", "S 0.00 -3.66 1.55", "S 0.00 -3.66 -1.55", "Mo 1.61 -2.77 0.00", "S 3.19 -3.68 1.55", "Mo -4.78 -2.76 0.00", "S -3.19 -3.68 1.55", "S -3.19 -3.68 -1.55", "S -4.78 -0.92 1.55", "S -4.78 -0.92 -1.55", "Mo -3.20 -0.01 0.00", "S -1.63 -0.94 1.56", "S -1.63 -0.94 -1.56"], "landing_from_above": ["Ca 0.00 0.00 3.37", "Mo 3.21 0.01 0.01", "S -3.20 1.85 1.56", "S -3.18 1.84 -1.54", "Nb 0.00 0.00 0.00", "S 1.66 -0.96 1.58", "S 1.62 -0.94 -1.55", "Mo -1.62 2.77 0.01", "S 0.00 1.92 1.58", "S 0.00 1.87 -1.55", "Mo 1.62 2.77 0.01", "Mo 0.00 -5.51 0.01", "Mo -1.59 -2.79 0.01", "S 0.00 -3.69 1.56", "S 0.00 -3.68 -1.54", "Mo 1.59 -2.79 0.01", "S 3.19 -3.69 1.55", "Mo -4.76 -2.75 0.00", "S -3.19 -3.69 1.55", "S -3.18 -3.67 -1.55", "S -4.79 -0.92 1.55", "S -4.77 -0.91 -1.55", "Mo -3.21 0.01 0.01", "S -1.66 -0.96 1.58", "S -1.62 -0.94 -1.55"], "top_of_the_path": ["Ca -1.71 -2.10 0.00", "Mo 3.15 0.00 0.00", "S -3.20 2.04 1.58", "S -3.20 2.04 -1.58", "Nb 0.02 0.28 0.00", "S 1.56 -0.92 1.54", "S 1.56 -0.92 -1.54", "Mo -1.60 2.92 0.00", "S 0.02 2.08 1.59", "S 0.02 2.08 -1.59", "Mo 1.60 2.88 0.00", "Mo 0.43 -5.73 0.00", "Mo -1.57 -4.41 0.00", "S 0.16 -3.82 1.57", "S 0.16 -3.82 -1.57", "Mo 1.70 -2.80 0.00", "S 3.25 -3.70 1.57", "Mo -4.85 -2.76 0.00", "S -3.35 -3.84 1.57", "S -3.35 -3.84 -1.57", "S -4.72 -0.88 1.54", "S -4.72 -0.88 -1.54", "Mo -3.23 0.27 0.00", "S -1.60 -0.40 1.76", "S -1.60 -0.40 -1.76"]}, "run_times": ["relaxation with r²SCAN+rVV10 in our DFT code (3 atoms): 6 s on 8 vCPUs (AMD EPYC).", "starting structures, relaxed by the learned potential PET-MAD-S 1.6 (81 atoms): 45 s on 4 vCPUs (AMD EPYC).", "r²SCAN+rVV10 relaxations in our DFT code, with searches for lower electronic states, 9 runs (81 to 82 atoms): 160 to 578 s each on 16 vCPUs (AMD EPYC, AMD EPYC 9755, Intel Xeon).", "a search for resting places and paths, by the learned potential PET-MAD-S 1.6 (82 atoms): 1,850 s on 8 vCPUs (AMD EPYC).", "r²SCAN+rVV10 climbing elastic band in our DFT code, with a search for lower electronic states at its top, 3 runs (82 atoms): 2,092 to 2,572 s each on 16 vCPUs (Intel Xeon).", "single points in our DFT code, with searches for lower electronic states, by r²SCAN+rVV10, rev-vdW-DF2, RPBE, 5 runs (1 to 82 atoms): 50 to 3,401 s each on 16 vCPUs (AMD EPYC, Intel Xeon, Intel Xeon 6975P-C).", "HSE06+rVV10 single point in our DFT code, started from r²SCAN+rVV10's, with searches for lower electronic states, 3 runs (1 to 82 atoms): 21 to 69 s each on one H100.", "single points in our DFT code, with searches for lower electronic states, by r²SCAN+rVV10 (81 atoms): 429 s on 16 vCPUs (Intel Xeon).", "HSE06+rVV10 single point in our DFT code, started from r²SCAN+rVV10's, with searches for lower electronic states (81 atoms): 78 s on one H200.", "r²SCAN+rVV10 relaxation of the solid metal in our DFT code (1 atoms): 23 s on 8 vCPUs (AMD EPYC)."]}